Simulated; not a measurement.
{"material": "Hf0.5Zr0.5O2 with Si on 6.25% of the cation sites, as a (001) film at +2% biaxial strain", "wanted": "its permittivity, stiffness and piezoelectric constants", "series": ["Hf0.5Zr0.5O2 with 2 Si on cation sites, in a cell of 32 formula units, as a (001) film: the strain changes", "Fluorite oxides with 2 Si on cation sites, in a cell of 32 formula units, as a (001) film at +2% strain: the host changes", "Hf0.5Zr0.5O2 with 2 X on cation sites, in a cell of 32 formula units, as a (001) film at +2% strain: the element X changes", "Hf0.5Zr0.5O2 with n Si on cation sites, in a cell of 32 formula units, as a (001) film at +2% strain: the number n changes"], "method": "Plane-wave PAW DFT in our DFT code, at 0 K, in a neutral periodic cell of 32 formula units, Hf15Zr15Si2O64, with a smooth cutoff centred at 570 eV (510 in HSE06). Structures were searched with the learned potential PET-MAD, and relaxed on the forces of r²SCAN+rVV10. The cations are in one fixed quasi-random arrangement. The search for the tetragonal phase leans against forms in which Hf and Zr lose their eighth bond, so such a form can lie lower. The film is a bulk cell with no surfaces, whose plane is held at this strain from the same composition's stress-free polar phase (positive is tensile). It can stretch and shear out of that plane. The other phases are clamped to that plane, each in the lowest of the orientations that fit it best. One that wasn't found may last in an orientation that fits less well. Values in r²SCAN, PBEsol and LDA are each relaxed again in that functional, on its own lattice. Gaps are between the last filled and the first empty level on four k-points that include Γ, after a search for lower electronic states, and HSE06's are on the r²SCAN+rVV10 structures. Optical permittivities and Born charges are by perturbation theory, on k-points that our DFT code refines. The ions' harmonic response, the stiffness and the Berry phases are by finite differences on the k-point (¼, ¼, ¼).", "definitions": "Permittivities are relative and at fixed strain, stiffnesses are at fixed field, and piezoelectric constants are the proper ones. All are those of one domain, with no part from moving walls, hopping defects or a change of phase. Axes 1, 2 and 3 are x, y and z, which lie along or near each cell's a, b and c. In the polar phase a is the long axis, and c points along the polarisation as counted from the fluorite structure. The tetragonal phase has a cell like the fluorite's, and its fourfold axis is that of its largest shift, which is usually a. d33f is along the normal of the film, with the plane across it clamped. A mean is a third of the trace. Stiffnesses are the slopes of the stress in the strained state, and C13 is that of σ3. The effective polar frequency is that at which one vibration with all the Born charges' strength would give the ions' part of the permittivity. The shifts are means along axis 3, for a field or a strain along it, and linearity is tested only there. Coordinations are Hoppe's effective ones.", "known_errors": ["Mean errors of r²SCAN+rVV10 against measurements at room temperature, with marks that were set beforehand: monoclinic and polar fluorites' static permittivity, 17% on 4 values (mark 25%); bulk yttria-stabilised zirconia's static permittivity, 21% on 4 values (mark 20%) and 44% on 1 change with doping, which misses; doped tetragonal and cubic films' static permittivity, 41% on 6 values (mark 25%), which misses; yttria-stabilised zirconia's optical permittivity, 9% on 1 value (mark 10%).", "For HfO2 and its alloys alone, the sizes were off by these amounts: static permittivity −31 to +145% (8 values).", "For ZrO2 and its alloys alone, the sizes were off by these amounts: static permittivity −11 to +27% (6 values); optical permittivity +9% (1 value).", "Laboratories differ by up to about half on these permittivities. Stiffnesses, piezoelectric constants, strained films and uncompensated vacancies weren't checked against measurements.", "Against denser k-meshes, in one or two doped cells, the semilocal permittivities, stiffnesses and e33 moved by 0.2% at most, and the shears' e by under 2%, but the one k-point splits tetragonal HfO2's two equal principal values by up to 6%.", "In 16 polar cells VASP, along our DFT code's patterns of shifts, differed on average by 2.9% in the ions' part of ε33, 3.7% in e33 and 0.6% in C33.", "In 3 doped hafnias, the standard deviation between two or three quasi-random arrangements was 0 to 2% in the monoclinic phase's mean static permittivity, 1 to 5% in the polar one's, 18 to 39% in the tetragonal one's and 7 to 43% in e33.", "In 5 doped zirconias, the standard deviation between two or three quasi-random arrangements was 0 to 1% in the monoclinic phase's mean static permittivity, 1 to 10% in the polar one's, 2 to 7% in the tetragonal one's and 3 to 32% in e33."], "doubts": ["Some of these results are doubtful; see the notes after them."], "phases": {"polar orthorhombic (Pca2₁)": {"not_found": "It distorted past our own limits for counting it as that phase, or changed its variant. It ended 0.35 Å rms from the pure polar phase, with 4 atoms over 0.7 Å from its sites, and 39% of the way to the monoclinic phase."}, "tetragonal (P4₂/nmc)": {"orientation": "It has its fourfold axis in the film's plane.", "mean_static_permittivity": {"r²SCAN+rVV10": 24.9, "r²SCAN": 21.6, "PBEsol": 22.2, "LDA": 23.2}, "static_permittivity_normal_to_the_film": {"r²SCAN+rVV10": 28.8, "r²SCAN": 23.8, "PBEsol": 24.5, "LDA": 25.8}, "static_permittivity's_principal_values": {"r²SCAN+rVV10": [18.7, 25.2, 30.9], "r²SCAN": [17.6, 23.0, 24.3], "PBEsol": [18.8, 23.2, 24.7], "LDA": [19.1, 23.9, 26.4]}, "mean_optical_permittivity": {"r²SCAN+rVV10": 4.71, "r²SCAN": 4.65, "PBEsol": 5.08, "LDA": 5.12}, "gap_eV": {"r²SCAN+rVV10": 4.55, "r²SCAN": 4.54, "PBEsol": 4.0, "LDA": 4.02, "HSE06": 5.72}, "lattice_constants_A": {"r²SCAN+rVV10": [5.4, 5.123, 4.995], "r²SCAN": [5.426, 5.135, 5.024], "PBEsol": [5.388, 5.118, 5.006], "LDA": [5.331, 5.079, 4.952]}, "share_of_Hf_and_Zr_with_eight_bonds_of_those_that_vacancies_allow": {"r²SCAN+rVV10": 0.1, "r²SCAN": 0.03, "PBEsol": 0.03, "LDA": 0.1}, "what_explains_them_in_r²SCAN+rVV10": {"angles_deg": [89.9, 84.7, 90.0], "volume_per_cation_site_A3": 34.4, "density_g_per_cm3": 7.733, "by_element": {"Si": {"coordination": 4.0, "bond_A": 1.673, "bader_charge_e": 3.31, "mean_born_charge_e": 3.92, "shift_against_O_pm_per_MV_per_cm": 0.46}, "Hf": {"coordination": 6.0, "bond_A": 2.115, "bader_charge_e": 2.73, "mean_born_charge_e": 5.16, "shift_against_O_pm_per_MV_per_cm": 1.16}, "Zr": {"coordination": 6.3, "bond_A": 2.141, "bader_charge_e": 2.69, "mean_born_charge_e": 5.23, "shift_against_O_pm_per_MV_per_cm": 1.03}, "O": {"coordination": 2.9, "bond_A": 2.072, "bader_charge_e": -1.37, "mean_born_charge_e": -2.56}}, "mean_stress_in_the_plane_GPa": 6.2, "anions'_mean_tetragonal_shift_along_a_b_c_A": [0.39, 0.0, 0.04], "effective_polar_frequency_per_cm": 284, "ions'_part_of_the_permittivity_33": {"linear": 24.0, "between fields of ±1 MV/cm": 24.3}}}, "monoclinic (P2₁/c)": {"orientation": "It has its long axis (when stress-free) in the film's plane and its twofold axis in the film's plane.", "mean_static_permittivity": {"r²SCAN+rVV10": 18.1, "r²SCAN": 18.6, "PBEsol": 18.9, "LDA": 18.1}, "static_permittivity_normal_to_the_film": {"r²SCAN+rVV10": 20.1, "r²SCAN": 20.6, "PBEsol": 21.0, "LDA": 20.0}, "static_permittivity's_principal_values": {"r²SCAN+rVV10": [15.6, 18.5, 20.4], "r²SCAN": [15.9, 18.9, 20.8], "PBEsol": [16.4, 19.1, 21.1], "LDA": [15.9, 18.3, 20.1]}, "mean_optical_permittivity": {"r²SCAN+rVV10": 4.62, "r²SCAN": 4.59, "PBEsol": 5.01, "LDA": 5.02}, "gap_eV": {"r²SCAN+rVV10": 4.43, "r²SCAN": 4.43, "PBEsol": 3.85, "LDA": 3.83, "HSE06": 5.57}, "lattice_constants_A": {"r²SCAN+rVV10": [5.4, 5.123, 5.105], "r²SCAN": [5.426, 5.135, 5.118], "PBEsol": [5.388, 5.118, 5.103], "LDA": [5.331, 5.079, 5.062]}, "what_explains_them_in_r²SCAN+rVV10": {"angles_deg": [90.2, 99.6, 90.0], "volume_per_cation_site_A3": 34.81, "density_g_per_cm3": 7.64, "by_element": {"Si": {"coordination": 4.4, "bond_A": 1.72, "bader_charge_e": 3.29, "mean_born_charge_e": 4.06, "shift_against_O_pm_per_MV_per_cm": 0.37}, "Hf": {"coordination": 6.4, "bond_A": 2.119, "bader_charge_e": 2.72, "mean_born_charge_e": 5.14, "shift_against_O_pm_per_MV_per_cm": 0.63}, "Zr": {"coordination": 6.4, "bond_A": 2.132, "bader_charge_e": 2.68, "mean_born_charge_e": 5.22, "shift_against_O_pm_per_MV_per_cm": 0.64}, "O": {"coordination": 3.1, "bond_A": 2.079, "bader_charge_e": -1.37, "mean_born_charge_e": -2.55}}, "mean_stress_in_the_plane_GPa": 2.4, "effective_polar_frequency_per_cm": 348, "ions'_part_of_the_permittivity_33": {"linear": 15.4, "between fields of ±1 MV/cm": 15.5}}}}, "changes": {"from": "Hf0.5Zr0.5O2 with Si on 6.25% of the cation sites, as a (001) film at 0% biaxial strain", "the tetragonal phase's static permittivity normal to the film, with its fourfold axis in the film's plane": {"r²SCAN+rVV10": -6.0, "r²SCAN": -11.9, "PBEsol": -12.2, "LDA": -10.2, "methods_agree_on_the_sign": "yes", "note": "In at least one method the other case's tetragonal cell is far from its pure phase."}, "the monoclinic phase's static permittivity normal to the film, with its long axis (when stress-free) in the film's plane and its twofold axis in the film's plane": {"r²SCAN+rVV10": -0.9, "r²SCAN": -0.5, "PBEsol": -0.7, "LDA": -0.7, "methods_agree_on_the_sign": "yes", "note": "In at least one method the other case's monoclinic cell is far from its pure phase."}}, "r²SCAN+rVV10_structure_of_the_tetragonal_phase": {"cell_A": [[10.8, 0.0, 0.0], [0.0, 10.246, 0.0], [0.915, 0.018, 9.947]], "fractional_positions": {"Si": "0.9996 0.9722 0.9969; 0.2438 0.5265 0.2481", "Hf": "0.9938 0.9952 0.4898; 0.0194 0.2250 0.7635; 0.9997 0.5017 0.4992; 0.9786 0.7371 0.2378; 0.2424 0.2725 0.4912; 0.2238 0.7621 0.4776; 0.5232 0.2350 0.2666; 0.4912 0.2393 0.7492; 0.5061 0.5072 0.0054; 0.5077 0.4734 0.5071; 0.5004 0.7352 0.2491; 0.7493 0.0304 0.7498; 0.7420 0.2651 0.9892; 0.7781 0.2616 0.5025; 0.7348 0.7681 0.9894", "Zr": "0.9969 0.2238 0.2337; 0.9992 0.4701 0.9983; 0.0074 0.7426 0.7596; 0.2612 0.0261 0.2590; 0.2586 0.9983 0.7575; 0.2660 0.2757 0.0203; 0.2410 0.5037 0.7404; 0.2551 0.7565 0.0013; 0.4917 0.9992 0.9942; 0.4887 0.9724 0.4945; 0.4806 0.7321 0.7294; 0.7472 0.9914 0.2481; 0.7429 0.5019 0.2422; 0.7442 0.5269 0.7420; 0.7543 0.7674 0.5083", "O": "0.1660 0.1374 0.1383; 0.1030 0.1513 0.3896; 0.1738 0.1376 0.6457; 0.0823 0.0713 0.8891; 0.0951 0.3619 0.1188; 0.1744 0.4285 0.3666; 0.0951 0.3731 0.6170; 0.1610 0.3477 0.8680; 0.1621 0.6224 0.1493; 0.0667 0.6631 0.3931; 0.1471 0.6256 0.6202; 0.0898 0.6000 0.8719; 0.0717 0.8604 0.0859; 0.1424 0.8989 0.3597; 0.0845 0.8742 0.6092; 0.1707 0.8339 0.8417; 0.4137 0.1499 0.1355; 0.3520 0.1200 0.4004; 0.4231 0.0895 0.6491; 0.3413 0.1257 0.8897; 0.3315 0.4336 0.1403; 0.4132 0.3554 0.3901; 0.3472 0.3528 0.6391; 0.4186 0.3673 0.8999; 0.4184 0.6712 0.0890; 0.3205 0.6309 0.3367; 0.3934 0.6036 0.6074; 0.3385 0.6184 0.8621; 0.3250 0.9107 0.1027; 0.3889 0.8671 0.3603; 0.3368 0.8576 0.6125; 0.4075 0.8746 0.8638; 0.6723 0.1329 0.1320; 0.6000 0.0948 0.3751; 0.6646 0.1462 0.6282; 0.5953 0.1505 0.8851; 0.5912 0.3786 0.1356; 0.6647 0.3561 0.3816; 0.5954 0.3824 0.6491; 0.6671 0.4146 0.8956; 0.6532 0.6236 0.1122; 0.5738 0.5881 0.3519; 0.6421 0.6253 0.6066; 0.5905 0.6462 0.8640; 0.5816 0.8834 0.1268; 0.6409 0.8481 0.3712; 0.5927 0.8712 0.6254; 0.6580 0.9089 0.8825; 0.9253 0.0667 0.1136; 0.8519 0.1218 0.3651; 0.9187 0.1453 0.6156; 0.8461 0.1413 0.8657; 0.8468 0.3457 0.1281; 0.9267 0.3666 0.3733; 0.8433 0.4055 0.6117; 0.9110 0.3706 0.8652; 0.9072 0.5914 0.1304; 0.8259 0.6265 0.3694; 0.8975 0.6459 0.6197; 0.8411 0.6460 0.8680; 0.8207 0.8306 0.1461; 0.8946 0.8768 0.3720; 0.8414 0.9024 0.6236; 0.9145 0.8844 0.8984"}}, "notes_on_the_results": {"doubts": ["In every method the tetragonal cell has distorted with the cell's own period, and only 3 to 10% of the Hf and Zr that could have eight bonds keep them. That can halve its permittivity."]}, "run_times": ["one phase's search with PET-MAD, and its r²SCAN+rVV10 relaxations in our DFT code, 3 runs (96 atoms): 593 to 823 s each on 4 vCPUs (AMD EPYC).", "one phase's search with PET-MAD, and its r²SCAN+rVV10 relaxations in our DFT code, 3 runs (96 atoms): 344 to 672 s each on 8 vCPUs (AMD EPYC).", "one phase's r²SCAN+rVV10 relaxations in our DFT code as a clamped film, with starts and steps from PET-MAD, 3 runs (96 atoms): 174 to 561 s each on 8 vCPUs (AMD EPYC, Intel Xeon).", "r²SCAN+rVV10 relaxations and responses to fields and strains, for 2 phases, in our DFT code (96 atoms): 5,280 s on 16 vCPUs (Intel Xeon).", "the phases relaxed again in r²SCAN, in our DFT code, with steps from PET-MAD (96 atoms): 509 s on 8 vCPUs (Intel Xeon).", "r²SCAN relaxations and responses to fields and strains, for 2 phases, in our DFT code (96 atoms): 1,778 s on 16 vCPUs (Intel Xeon).", "the phases relaxed again in PBEsol, in our DFT code, with steps from PET-MAD (96 atoms): 545 s on 8 vCPUs (Intel Xeon).", "PBEsol relaxations and responses to fields and strains, for 2 phases, in our DFT code (96 atoms): 2,192 s on 16 vCPUs (Intel Xeon).", "the phases relaxed again in LDA, in our DFT code, with steps from PET-MAD (96 atoms): 356 s on 8 vCPUs (Intel Xeon).", "LDA relaxations and responses to fields and strains, for 2 phases, in our DFT code (96 atoms): 553 s on 16 vCPUs (Intel Xeon).", "HSE06 single points in our DFT code, with a search for lower electronic states (96 atoms): 550 s on 16 vCPUs (AMD EPYC)."]}